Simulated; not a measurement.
{"formula": "Tb3CuSnS7", "space_group": "P6_3", "property": "lattice thermal conductivity", "of": {"temperature_K": 600}, "method": {"name": "the phonons' Boltzmann equation with three-phonon, four-phonon and isotope scattering, and wave-like tunnelling between branches, on forces from r²SCAN", "program": "Our DFT code, phono3py 4.13 and FourPhonon 1.3, with our own scripts for the force constants", "known_error": "In our test of r²SCAN near 300 K on 7 crystals with such strongly damped phonons, it was typically a factor of 1.4 from the measured value, and mostly too low."}, "notes": ["The crystal is taken as perfectly ordered, and any mixing of its elements on one kind of site, as in a solid solution, would usually lower the conductivity, and greatly if their masses differ widely.", "The conductivity is a mean over directions, for the perfect lattice as it is at 0 K, whether or not that survives to this temperature.", "The force constants were fitted to the forces in 58 randomly displaced supercells, with Born charges found by perturbation theory in our DFT code with r²SCAN.", "The strongest bonds set the cubic forces' share, which says little of a loosely held atom.", "The carriers' medians are weighted by the heat that each mode carries, and that of the free path needn't be the product of the other two. These medians follow whichever modes still carry the heat, so more scattering can raise them.", "Branches are counted from the lowest at each wavevector.", "The phonons' mesh has 225 wavevectors, and a listed mode's share of the heat is that of all its equivalent wavevectors together. The modes nearest Γ also stand for the longer waves that the mesh misses, so their shares, and those of the lowest frequencies, depend on the mesh.", "Tunnelling between branches is in the conductivity, and is left out of the shares of the heat and of the medians.", "The 4f levels of Tb, which scatter phonons and hold heat in a real crystal, are left out.", "An element's sites are numbered in the order in which the structure lists them.", "Wavevectors q are in the reciprocal axes of the conventional cell.", "Our tests of these vibrations against measurement had no crystal with a partly filled 4f shell in the core.", "The values leave out spin–orbit coupling.", "The remaining notes are on the crystal's structure and ground state.", "Tb is calculated as trivalent, with its 4f electrons held in the core, so their moment and levels are left out. Its PAW file is pslibrary's, regenerated with an added f projector that was set by agreement with VASP.", "r²SCAN puts Cu's and Ag's filled d levels too high, so such a compound's gap is typically 0.6 to 1.1 eV too narrow, and can close.", "The ground state's values with spin–orbit coupling are our DFT code's without it, plus the changes that VASP finds in r²SCAN, since our DFT code can't add it with our PAW files that hold 4f electrons in the core."], "caution": "Some of these results are doubtful; see the notes after them.", "structure": {"cell": {"a": 9.756, "c": 6.251}, "sites": [["Tb", "6c", 0.1522, 0.3601, 0], ["Cu", "2a", 0, 0, 0.1122], ["Sn", "2b", "1/3", "2/3", 0.4342], ["S", "2b", "1/3", "2/3", 0.815], ["S", "6c", 0.0829, 0.5615, 0.2555], ["S", "6c", 0.1152, 0.2604, 0.5802]], "relaxed_in": "r²SCAN", "starting_structure": "a calculated one from the Materials Project"}, "values": {"conductivity_W_per_m_K": 0.65, "conductivity_by_axis_W_per_m_K": {"a": 0.61, "b": 0.61, "c": 0.73}, "isotopically_pure_conductivity_W_per_m_K": 0.66, "conductivity_in_100_nm_grains_W_per_m_K": 0.58, "conductivity_by_axis_within_one_100_nm_grain_W_per_m_K": {"a": 0.56, "b": 0.56, "c": 0.64}, "frequency_below_which_heat_is_carried_in_100_nm_grains_cm-1": {"50%": 34, "90%": 100}, "percent_of_heat_by_the_lowest_three_branches_in_100_nm_grains": 63, "lattice_thermal_diffusivity_mm2_per_s": 0.35, "isochoric_heat_capacity_MJ_per_m3_K": 1.89, "heat_carriers": {"median_free_path_nm": 11, "median_speed_km_per_s": 1.9, "median_lifetime_ps": 5.0, "percent_of_heat_capacity_that_carries_half_the_heat": 0.48}, "frequency_below_which_heat_is_carried_cm-1": {"50%": 33, "90%": 85}, "percent_of_heat_by_frequency_cm-1": {"0 to 20": 27, "20 to 40": 37, "40 to 60": 15, "60 to 80": 10, "80 to 100": 3, "100 to 120": 3, "120 to 140": 2, "over 140": 4}, "percent_of_heat_by_branch": {"1": 31, "2": 25, "3": 12, "4": 8, "5": 2, "6": 1, "7 to 72": 21}, "modes_that_carry_the_most_heat": [{"branch": 1, "at": "q = (1/5, 0, 0)", "equivalent_wavevectors": 6, "frequency_cm-1": 19, "speed_km_per_s": 2.4, "lifetime_ps": 16, "percent_of_heat": 8.9}, {"branch": 1, "at": "q = (1/5, 0, 1/9)", "equivalent_wavevectors": 12, "frequency_cm-1": 20, "speed_km_per_s": 1.9, "lifetime_ps": 10, "percent_of_heat": 5.5}, {"branch": 2, "at": "q = (1/5, 0, 1/9)", "equivalent_wavevectors": 12, "frequency_cm-1": 24, "speed_km_per_s": 2.2, "lifetime_ps": 7.0, "percent_of_heat": 5.4}, {"branch": 2, "at": "q = (1/5, 0, 0)", "equivalent_wavevectors": 6, "frequency_cm-1": 20, "speed_km_per_s": 2.3, "lifetime_ps": 9.5, "percent_of_heat": 5.0}, {"branch": 3, "at": "q = (1/5, 0, 0)", "equivalent_wavevectors": 6, "frequency_cm-1": 34, "speed_km_per_s": 3.2, "lifetime_ps": 4.9, "percent_of_heat": 4.8}, {"branch": 3, "at": "q = (0, 0, 1/9)", "equivalent_wavevectors": 2, "frequency_cm-1": 22, "speed_km_per_s": 3.6, "lifetime_ps": 14, "percent_of_heat": 4.6}, {"branch": 1, "at": "q = (0, 0, 1/9)", "equivalent_wavevectors": 2, "frequency_cm-1": 14, "speed_km_per_s": 2.3, "lifetime_ps": 31, "percent_of_heat": 3.9}, {"branch": 2, "at": "q = (0, 0, 1/9)", "equivalent_wavevectors": 2, "frequency_cm-1": 14, "speed_km_per_s": 2.4, "lifetime_ps": 28, "percent_of_heat": 3.8}], "heat_capacity_weighted_anharmonic_linewidth_percent_of_frequency": 5.9, "that_linewidth_without_four_phonon_scattering_percent": 3.4, "cubic_forces_at_classical_thermal_displacements_percent_of_harmonic": 26, "four_phonon_percent_of_heat_carrying_phonons_scattering": 14, "tunnelling_percent_of_conductivity": 33}, "ground_state": {"method": "r²SCAN", "program": "our DFT code", "energy_above_hull_meV_per_atom": 1, "magnetic_order_without_4f_moments": "none"}, "notes_on_the_results": {"notes": ["The conductivity would be 15% higher without four-phonon scattering, and unchanged in the relaxation-time approximation.", "Our own correction for the longest sound waves, which phono3py's mesh samples poorly, gives 12% of the conductivity.", "The grains' walls are taken to scatter every phonon. The conductivity in grains includes 0.22 W/(m K) of tunnelling, which was calculated again with the walls' scattering added to the modes' widths. The values by axis within one grain include tunnelling.", "Tunnelling isn't calculated again for the mean values without four-phonon scattering and with one isotope of each element, but is held at 0.22 W/(m K).", "By the fitted force constants, the lowest optical mode at Γ is 37 cm⁻¹, moving the atoms mostly perpendicular to c, with 87% of its kinetic energy on Tb and 12% on S; and the lowest mode of the waves that double the cell, at M, is 37 cm⁻¹, moving the atoms mostly perpendicular to c, with 68% of its kinetic energy on Tb, 17% on S (10% on S2) and 15% on Sn. Under 40 cm⁻¹ the fit can be off by tens of cm⁻¹, and can hide a weak instability. A mode can be low because its atoms are heavy, so these shares needn't show which atom is held most loosely.", "At 600 K its phonons are strongly damped. Heat then also shifts their frequencies, which is left out, and can change the value by a third or more.", "A separate calculation of its harmonic spectrum, by frozen waves, found no imaginary mode at its own wavevectors."]}, "run_times": {"this_property": ["Drawing of randomly displaced supercells: 2 s on 4 vCPUs (AMD EPYC).", "Our DFT code, r²SCAN single point, 62 runs: from 13 s (72 atoms, 4 k-points) to 75 s (120 atoms, 9 k-points) on 16 vCPUs (AMD EPYC), summing to 37 min.", "Our DFT code, r²SCAN DFPT permittivity and Born charges with their ground state (24 atoms, 45 k-points, 288-point k-mesh for the field's response in a reduced basis): 8.8 min on 16 vCPUs (AMD EPYC).", "phono3py and FourPhonon, phonon Boltzmann transport with three-phonon scattering and randomly sampled four-phonon processes, after a fit of force constants to given forces (24 atoms, 225 three-phonon q-points): 3.5 min on 16 vCPUs (AMD EPYC).", "Together these used 13 vCPU-hours."]}}